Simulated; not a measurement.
{"formula": "Ti2Fe4Al3", "space_group": "P-3m1", "property": "relaxed structure and formation energy", "method": {"name": "r²SCAN", "program": "dft", "known_error": "On magnetic metals in our tests, it missed measured formation enthalpies by 0.08 eV per atom and volumes by 2% on average. Its competing phases and elements may have used one too. Put on one zero, their energies agreed within 0.13 meV per atom in nine of ten, but about one magnetic run in fifty ended in another state."}, "notes": ["A learned potential took the relaxation's first steps, and DFT finished it. No distortion of lower symmetry was looked for, except any that an order of spins or orbitals brings, so the crystal may be unstable against one.", "The hull is built from a list of measured and predicted phases of these elements, in the same method. Most of those were relaxed by a learned potential and then loosely by DFT, which in a few left the potential's cell as it was.", "In our tests the cohesive energies of 22 transition metals missed by 0.4 eV per atom on average, and a compound carries its elements' errors in proportion.", "The states at the Fermi level are averaged over about 0.1 eV.", "A label such as Fe1 counts that element's sites, in the structure's order.", "The formation energy is relative to ω-Ti (lower in r²SCAN than its usual form), ferromagnetic bcc Fe and fcc Al.", "Our list of phases has no other structure of this formula, so none was compared.", "r²SCAN puts the magnetic metals Cr, Fe and Co too low in energy beside many of their compounds, so one that has been made can seem unstable, most of all where that element is among its competing phases. In our tests, the formation energies of CoSb, Co₂P, Zr₂Co, HfCo₂, FeGe, FeSi and Cr₃Si lay about 0.1 to 0.2 eV per atom above measured ones, but those of Pt's alloys with Cr or Fe (CrPt₃, FePt, FePt₃ and Fe₃Pt) lay about as far below.", "r²SCAN can give a metal moments that are too large, or that the real one lacks, and can choose the wrong order."], "caution": "Some of these results are doubtful; see the notes after them.", "values": {"formation_energy_eV_per_atom": -0.296, "energy_above_hull_meV_per_atom": 22, "cohesive_energy_eV_per_atom": 4.61, "band_gap_eV": 0.0, "states_at_fermi_level_per_eV_per_atom": 0.17, "unenhanced_sommerfeld_coefficient_mJ_per_K2_per_mol_of_atoms": 0.41, "density_g_per_cm3": 5.87, "volume_Å3_per_atom": 12.57, "magnetic_order": "ferrimagnetic", "kind_of_order_is_decided_in_this_method": false, "net_moment_μB_per_formula_unit": 1.0, "dimensions_of_bonding": 3, "is_polar": false, "nearest_neighbours_Å": {"Fe–Fe": 2.36, "Ti–Fe": 2.42, "Fe–Al": 2.44}, "neighbours": {"Ti": "7 Fe (1 at 2.42, 3 at 2.51 and 3 at 2.60 Å) and 7 Al (1 at 2.78, 3 at 2.88 and 3 at 2.90 Å)", "Fe1": "1 Fe at 2.36 Å, 4 Al (3 at 2.46 and 1 at 2.64 Å) and 3 Ti at 2.60 Å", "Fe2": "4 Ti (1 at 2.42 and 3 at 2.51 Å), 4 Al (1 at 2.44 and 3 at 2.52 Å) and 3 Fe at 2.89 Å", "Al1": "8 Fe (6 at 2.52 and 2 at 2.64 Å) and 6 Ti at 2.88 Å", "Al2": "4 Fe (1 at 2.44 and 3 at 2.46 Å), 3 Al at 2.64 Å and 4 Ti (1 at 2.78 and 3 at 2.90 Å)"}, "lowest_mixture_of_other_formulas": [{"formula": "Ti2Fe3Al", "space_group": "P6_3/mmc", "share_of_atoms": 0.444, "formation_energy_eV_per_atom": -0.31, "structure_is_by_analogy": true}, {"formula": "Fe2Al", "space_group": "P-3m1", "share_of_atoms": 0.333, "formation_energy_eV_per_atom": -0.227, "structure_is_from": "Alexandria"}, {"formula": "TiAl2", "space_group": "I4_1/amd", "share_of_atoms": 0.222, "formation_energy_eV_per_atom": -0.471, "structure_is_from": "the Materials Project"}], "energy_above_that_mixture_meV_per_atom": 22}, "structure": {"cell": {"a": 4.134, "c": 7.643}, "sites": [["Ti", "2d", "1/3", "2/3", 0.2102], ["Fe", "2c", 0, 0, 0.3454], ["Fe", "2d", "1/3", "2/3", 0.8931], ["Al", "1a", 0, 0, 0], ["Al", "2d", "1/3", "2/3", 0.5742]], "relaxed_in": "r²SCAN", "before_relaxation": {"source": "a calculated one from the Alexandria database", "space_group": "P-3m1", "cell": {"a": 4.134, "c": 7.66}, "sites": [["Ti", "2d", "1/3", "2/3", 0.2112], ["Fe", "2c", 0, 0, 0.344], ["Fe", "2d", "1/3", "2/3", 0.8925], ["Al", "1a", 0, 0, 0], ["Al", "2d", "1/3", "2/3", 0.5737]]}}, "notes_on_the_results": {"notes": ["The relaxed crystal is itself among the listed phases, one from Alexandria.", "The magnetic order is undecided, since the lowest states are too close to rank with confidence.", "Its electrons could fill whole bands, but these overlap the next by at least 1.20 eV."]}, "run_times": {"relaxation_and_ground_state": ["The learned potential PET-OMat, first guess at the structure, which DFT may not use (9 atoms): 12 s on 4 vCPUs (AMD EPYC).", "r²SCAN single point, 9 runs (spin-polarised): from 25 s to 2.4 min (both of those: 9 atoms, 450 k-points, light settings) on 4 vCPUs, summing to 11 min.", "r²SCAN single point, 2 runs (18 atoms, spin-polarised, light settings): 20 s (250 k-points) and 95 s (288 k-points) on 16 vCPUs (AMD EPYC).", "r²SCAN relaxation, 2 runs (9 atoms, spin-polarised): 21 s (375 k-points, 7 steps) and 35 s (405 k-points, 5 steps) on 4 vCPUs (Intel Xeon).", "r²SCAN relaxation (18 atoms, 168 k-points, spin-polarised, 5 steps): 19 s on 16 vCPUs (AMD EPYC).", "r²SCAN single point, 15 runs: from 5 s (9 atoms, 450 k-points, light settings) to 2.1 min (18 atoms, 576 k-points, spin-polarised) on 4 vCPUs, summing to 7.6 min.", "r²SCAN single point, 3 runs (18 atoms, spin-polarised, light settings): from 4 s (250 k-points) to 4 s (288 k-points) on one H100 GPU, summing to 11 s.", "r²SCAN single point, 2 runs (spin-polarised): 6 s (9 atoms, 972 k-points) and 15 s (18 atoms, 250 k-points, light settings) on 16 vCPUs (AMD EPYC).", "r²SCAN single point with band energies, 3 runs (9 atoms, 1,152 k-points, spin-polarised): from 27 s (bands at 40 k-points) to 62 s (bands at 21 k-points) on 4 vCPUs (Intel Xeon), summing to 2.3 min.", "Together these used 2.2 vCPU-hours and 11 s of an H100."]}}